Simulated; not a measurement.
{"formula": "Co2As2O7", "space_group": "P1", "property": "relaxed structure and formation energy", "method": {"name": "r²SCAN+U (U = 2.3 eV on Co)", "program": "dft", "known_error": "On oxides and halides with a U in our tests, it missed measured formation enthalpies by 0.03 eV per atom and volumes by 1% on average. Its competing phases and elements may have used any of our builds. Put on one zero, their energies agreed within 0.13 meV per atom in nine of ten, but about one magnetic run in fifty ended in another state."}, "notes": ["A learned potential took the relaxation's first steps, and DFT finished it. No distortion of lower symmetry was looked for, except any that an order of spins or orbitals brings, so the crystal may be unstable against one.", "The hull is built from a list of measured and predicted phases of these elements, in the same method. Most of those were relaxed by a learned potential and then loosely by DFT, which in a few left the potential's cell as it was.", "The energies of the metals with a U, and of O₂, F₂ and Cl₂, each have a shift that is fitted to measured formation enthalpies.", "A label such as Co1 counts that element's sites, in the structure's order.", "The crystal's structure is within 0.1 Å of space group P-1.", "The formation energy is relative to Co's fitted energy, black As (not its usual form) and O₂'s fitted energy.", "Its gap is called direct or indirect in the zone of the magnetic cell, which is twice as large as the crystal's primitive cell and folds its bands.", "In our tests on oxides, the gap in r²SCAN with a U missed measured ones by 0.5 eV on average, and was about as often too wide as too narrow.", "r²SCAN+U can choose the wrong magnetic order, or give one to a crystal that really has none."], "caution": "Some of these results are doubtful; see the notes after them.", "structure": {"cell": {"a": 6.548, "b": 6.721, "c": 6.724, "alpha": 78.94, "beta": 70.34, "gamma": 70.32}, "sites": [["Co", "1a", 0, 0, 0], ["Co", "1a", 0.0049, 0.6166, 0.3827], ["Co", "1a", 0.5, 0.5014, 0.4991], ["Co", "1a", 0.5081, 0.1153, 0.8823], ["As", "1a", 0.0416, 0.5021, 0.8949], ["As", "1a", 0.4775, 0.6001, 0.9869], ["As", "1a", 0.5199, 0.0171, 0.3961], ["As", "1a", 0.9573, 0.1159, 0.4892], ["O", "1a", 0.0144, 0.6755, 0.0595], ["O", "1a", 0.1292, 0.5782, 0.6345], ["O", "1a", 0.1432, 0.2421, 0.9674], ["O", "1a", 0.2313, 0.1154, 0.463], ["O", "1a", 0.3708, 0.5368, 0.2468], ["O", "1a", 0.3862, 0.8592, 0.9157], ["O", "1a", 0.4457, 0.4493, 0.8316], ["O", "1a", 0.5613, 0.165, 0.5475], ["O", "1a", 0.6125, 0.7577, 0.4642], ["O", "1a", 0.6276, 0.0769, 0.1359], ["O", "1a", 0.7661, 0.5044, 0.9287], ["O", "1a", 0.8574, 0.3767, 0.4186], ["O", "1a", 0.8692, 0.0427, 0.7507], ["O", "1a", 0.991, 0.9415, 0.3229]], "relaxed_in": "r²SCAN+U (U = 2.3 eV on Co)", "before_relaxation": {"source": "a calculated one from the Materials Project", "space_group": "P1", "cell": {"a": 6.49, "b": 6.837, "c": 6.837, "alpha": 79.76, "beta": 70.89, "gamma": 70.91}, "sites": [["Co", "1a", 0, 0, 0], ["Co", "1a", 0.0035, 0.6242, 0.3773], ["Co", "1a", 0.5006, 0.4985, 0.5012], ["Co", "1a", 0.5038, 0.1238, 0.8755], ["As", "1a", 0.0578, 0.5023, 0.8853], ["As", "1a", 0.4821, 0.6056, 0.985], ["As", "1a", 0.5201, 0.0161, 0.3939], ["As", "1a", 0.9458, 0.1201, 0.494], ["O", "1a", 0.0124, 0.6791, 0.057], ["O", "1a", 0.1383, 0.5817, 0.6235], ["O", "1a", 0.1471, 0.2405, 0.9622], ["O", "1a", 0.2268, 0.1162, 0.4879], ["O", "1a", 0.3772, 0.541, 0.2435], ["O", "1a", 0.388, 0.8629, 0.9142], ["O", "1a", 0.4323, 0.4557, 0.8321], ["O", "1a", 0.5761, 0.1658, 0.5426], ["O", "1a", 0.6191, 0.7584, 0.4613], ["O", "1a", 0.6228, 0.0801, 0.1354], ["O", "1a", 0.7757, 0.4997, 0.9062], ["O", "1a", 0.8596, 0.3819, 0.4165], ["O", "1a", 0.8623, 0.0422, 0.7565], ["O", "1a", 0.998, 0.9438, 0.3194]]}}, "values": {"formation_energy_eV_per_atom": -1.419, "energy_above_hull_meV_per_atom": 20, "band_gap_eV": 2.84, "gap_is_direct": false, "least_direct_gap_eV": 2.86, "density_g_per_cm3": 4.83, "volume_Å3_per_atom": 11.88, "magnetic_order": "antiferromagnetic", "kind_of_order_is_decided_in_this_method": true, "net_moment_μB_per_formula_unit": 0.0, "dimensions_of_bonding": 3, "is_polar": false, "nearest_neighbours_Å": {"As–O": 1.67, "Co–O": 2.04}, "neighbours": {"Co1 and Co2": "6 O at 2.05 to 2.33 Å", "Co3 and Co4": "6 O at 2.04 to 2.20 Å", "As1, As2, As3 and As4": "4 O at 1.67 to 1.74 Å", "O1, O2, O3, O5, O6, O7, O8, O10, O12, O13 and O14": "1 As at 1.67 to 1.69 Å and 2 Co at 2.04 to 2.29 Å", "O4 and O11": "2 As at 1.71 to 1.74 Å (156 to 158° apart)", "O9": "1 As at 1.67 Å and 2 Co at 2.04 and 2.33 Å"}, "shortest_distances_of_other_pairs_Å": {"Co–Co": 3.27}, "lowest_mixture_of_other_formulas": [{"formula": "Co3(AsO4)2", "space_group": "P2_1/c", "share_of_atoms": 0.591, "formation_energy_eV_per_atom": -1.437, "structure_is_from": "the Materials Project"}, {"formula": "CoAs2O6", "space_group": "P-31m", "share_of_atoms": 0.409, "formation_energy_eV_per_atom": -1.44, "structure_is_from": "the Materials Project"}], "energy_above_that_mixture_meV_per_atom": 20}, "measured": ["Measured on Co2As2O7 (P-1): volume 11.81 Å³/atom (295 K, diffraction)."], "notes_on_the_results": {"notes": ["Through its 6 O, each Co shares edges with 3 Co, and corners with 6 As. Through its 4 O, each As shares corners with 6 Co and 1 As (As–O–As 156 to 158°).", "Another structure of this formula, a measured one (COD 2104872) in space group P-1 too but with its atoms arranged differently, lies 6 meV per atom below the crystal. That structure has a formation energy of −1.425 eV per atom and 11.9 Å³ per atom, and is listed with 55 atoms in its primitive cell. On its own mesh of k-points, that structure's gap is 2.6 eV in r²SCAN+U (a full calculation may find another magnetic order, and a gap that differs by about 1 eV).", "Occupations of the d shells' natural orbitals, out of 1 for each spin, with U = 2.3 eV on Co: Co1, majority 1.00 × 2, 0.99 × 3 and minority 0.99 × 2, 0.10, 0.08, 0.03; Co2, majority 1.00 × 2, 0.99 × 3 and minority 0.99 × 2, 0.11, 0.08, 0.03; Co3, majority 1.00 × 2, 0.99 × 3 and minority 1.00, 0.99, 0.10 × 2, 0.04; Co4, majority 1.00 × 2, 0.99 × 3 and minority 1.00, 0.99, 0.10 × 2, 0.04.", "The electrons with a U may settle in several states, and this is the lowest that a search found in this cell."]}, "run_times": {"relaxation_and_ground_state": ["The learned potential PET-OMat, first guess at the structure, which DFT may not use (22 atoms): 15 s on 4 vCPUs (AMD EPYC).", "r²SCAN+U single point, 48 runs (spin-polarised): from 9 s (22 atoms, 3×3×3 k-mesh, light settings) to 89 s (22 atoms, 180 k-points) on 16 vCPUs, summing to 15 min.", "r²SCAN+U single point (22 atoms, 3×3×3 k-mesh, light settings): 32 s on 4 vCPUs (Intel Xeon).", "r²SCAN+U search for the lowest filling of the orbitals (22 atoms, 12 k-points, spin-polarised, light settings): 14 min on 4 vCPUs (Intel Xeon).", "r²SCAN+U search for the lowest filling of the orbitals (44 atoms, 6 k-points, spin-polarised, light settings): 48 s on 16 vCPUs (Intel Xeon).", "r²SCAN+U relaxation, 4 runs (spin-polarised): from 64 s (22 atoms, 150 k-points, 2 steps) to 2.5 min (44 atoms, 90 k-points, 5 steps) on 16 vCPUs (AMD EPYC), summing to 6.0 min.", "r²SCAN+U single point with band energies, 2 runs (44 atoms, 90 k-points, spin-polarised): 2.1 min (bands at 36 k-points) and 4.5 min (bands at 84 k-points) on 16 vCPUs.", "Together these used 8.6 vCPU-hours."]}}